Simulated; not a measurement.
{"formula": "FeBr2", "space_group": "P-3m1", "property": "relaxed structure and ground state", "method": {"name": "revPBE+D3", "program": "dft", "in_general": "The crystal is relaxed with density functional theory in a plane-wave PAW code, using revPBE+D3, with spin. That is revPBE, a GGA functional, with the D3(BJ) correction for dispersion forces. DFT starts from a learned potential's guess (PET-MAD or PET-OMat) where that lies near the starting structure, and from the starting structure too where the guess goes far. A few collinear magnetic orders are tried wherever a moment survives, and the relaxation keeps the starting symmetry unless such an order lowers it. All this is at 0 K, for perfectly ordered crystals, without zero-point energy, spin–orbit coupling or a Hubbard U.", "caveats": ["The ground state's runs didn't search the filling of the open d or f shell, so a state of lower energy, perhaps with a gap, may have been missed."]}, "caution": "Some of these results are doubtful; see the notes after them.", "values": {"volume_Å3_per_atom": 23.8, "density_g_per_cm3": 5.02, "formation_energy_eV_per_atom": -0.52, "band_gap_eV": 0.0, "magnetic_order": "antiferromagnetic", "net_spin_moment_μB_per_formula_unit": 0.0, "largest_atomic_spin_moment_μB": 3.48}, "structure": {"cell": {"a": 3.679, "c": 6.091}, "sites": [["Fe", "1a", 0, 0, 0], ["Br", "2d", "1/3", "2/3", 0.2497]], "relaxed_in": "revPBE+D3", "starting_structure": "a measured one from the Crystallography Open Database", "before_relaxation": {"space_group": "P-3m1", "cell": {"a": 3.776, "c": 6.227}, "sites": [["Fe", "1a", 0, 0, 0], ["Br", "2d", "1/3", "2/3", 0.2381]]}}, "measured": ["Measured at an unlisted temperature: a = 3.776 Å and c = 6.227 Å (Zeitschrift für Kristallographie - New Crystal Structures 216, 510, 2001; COD 8101148). The relaxed volume is 7.1% smaller. In the measured cell, the relaxed fractional coordinates put every atom within 0.08 Å of its measured place."], "notes_on_the_results": {"notes": ["Relaxed FeBr₂: space group P-3m1, 3 atoms in the primitive cell, 23.80 Å³ per atom, 5.02 g/cm³", "Neighbours: Fe has 6 Br at 2.61 Å [FeBr₆ octahedron]. Br has 3 Fe at 2.61 Å. The shortest Fe–Fe distance is 3.68 Å.", "The strongest bonds, judged by their lengths, form layers, and the shortest contact between those is Br–Br at 3.72 Å.", "DFT ends in this structure both from the starting structure and from a learned potential's guess.", "Formation energy: −0.520 eV per atom, from ferromagnetic bcc Fe (space group Im-3m) and solid Br₂ (space group Cmce).", "D3's coefficients for Fe aren't steady in this crystal. As its lengths go from 85% to 102%, their change moves D3's energy by 166 meV per atom, by the program s-dftd3. In our tests of HSE06+D3, crystals in which it moved by over 8 meV per atom typically came out 2% larger in volume than in r²SCAN+rVV10, and others 3% smaller. So this cell and its energy may be false.", "Magnetism: antiferromagnetic, with no net moment. Spins are parallel out to 3.68 Å, and opposed in all of the Fe–Fe pairs at 6.09 Å and in none at 6.37 Å. The spins form alternating (001) layers, 6.1 Å apart. The moments within atomic spheres, whose radii are about 0.4 of each atom's shortest bond and so grow with it, are Fe ±3.48, Br ±0.15 μB.", "This is the lowest state found from 12 collinear starts. On the structure relaxed from parallel spins, rougher runs with fewer k-points give the states these energies in meV per Fe, by the share of Fe–Fe pairs that are opposed: this order (none at 3.68 Å, all at 6.13 Å and none at 6.37 Å), −8.6; none at 3.68 Å, half at 6.13 Å and none at 6.37 Å, −4.5; parallel, 0; 2/3 at 3.68 Å, none at 6.13 Å and 1/3 at 6.37 Å, +56. With each relaxed and with the full k-points, this state lies 8.8 meV per Fe below parallel spins. The list leaves out further states, from +57 up.", "The Fe ions lie on a symmetry axis with their d level partly filled. Uniform strains that split it led to no clearly lower state, but no run started from a Jahn–Teller distortion that alternates from ion to ion. So revPBE+D3 could have missed a gap that needs such a distortion, or an order of the orbitals or charges.", "Band gap (revPBE+D3): none, so it is a metal. The density of states at the Fermi level, averaged over about 0.1 eV, is 0.78 per eV per atom."], "on_the_method": {"caveats": ["D3's coefficients for Fe aren't steady in this crystal. As its lengths go from 85% to 102%, their change moves D3's energy by 166 meV per atom, by the program s-dftd3. In our tests of HSE06+D3, crystals in which it moved by over 8 meV per atom typically came out 2% larger in volume than in r²SCAN+rVV10, and others 3% smaller. So this cell and its energy may be false.", "D3's coefficients change steeply with this crystal's size, which may have given it a false cell, energy, modulus or magnetic order."]}}, "run_times": {"this_calculation": ["revPBE+D3 single point, 20 runs: from 1 s (3 atoms, 288 k-points, light settings) to 43 s (6 atoms, 144 k-points, spin-polarised, light settings) on 4 vCPUs, summing to 3.3 min.", "revPBE+D3 single point, 3 runs (spin-polarised, light settings): from 13 s (12 atoms, 72 k-points) to 18 s (6 atoms, 96 k-points) on 16 vCPUs (AMD EPYC), summing to 47 s.", "revPBE+D3 relaxation, 3 runs (3 atoms, spin-polarised): from 15 s (600 k-points, 6 steps) to 2.2 min (576 k-points, 18 steps) on 4 vCPUs, summing to 3.0 min.", "revPBE+D3 relaxation, 3 runs (spin-polarised): from 7 s (3 atoms, 3,564 k-points, 2 steps) to 93 s (6 atoms, 1,800 k-points, 8 steps) on 16 vCPUs, summing to 1.9 min.", "revPBE+D3 single point with band energies (6 atoms, 1,800 k-points, bands at 182 k-points, spin-polarised): 11 s on 16 vCPUs (AMD EPYC).", "s-dftd3, D3 dispersion energies at several volumes (3 atoms): 1 s on 4 vCPUs (AMD EPYC).", "Together these used 71 vCPU-minutes."]}}